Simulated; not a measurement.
{"formula": "FeSnSbO6", "space_group": "P4_2nm", "property": "electric field gradients and quadrupole couplings", "method": {"name": "r²SCAN+U (U = 2.5 eV on Fe)", "program": "dft", "known_error": "In our tests on 74 crystals, none a known magnet or with a U, 83 quadrupole couplings lay typically 10% from the measured ones, but small ones can be far off, and in four salts with nearly degenerate d orbitals Fe's Mössbauer splittings were mostly 1.6 to 3 times too large."}, "notes": ["The gradients are for atoms at rest. Vzz is the tensor's principal value of largest size. A coupling is the size of eQVzz/h, for the isotope's tabulated quadrupole moment Q (Stone, IAEA, INDC(NDS)-0833, 2021). A site's number counts its element's sites in the structure's order.", "Spin–orbit coupling is left out, which can move the gradients at and beside Sn and Sb. In our tests it moved some heavy elements' by next to nothing, and Bi's in Bi₂Se₃ by over half.", "The gradients are those of the magnetic state, whose order, uneven filling of the orbitals or slight distortion can give a site a gradient or an asymmetry that the structure's symmetry forbids. Where it makes a site's atoms differ, the largest is given. An NQR line leaves out the hyperfine field of that order, which would split it.", "The remaining notes are on the crystal's structure and ground state.", "In our tests on oxides, the gap in r²SCAN with a U missed measured ones by 0.5 eV on average, and was about as often too wide as too narrow.", "r²SCAN+U can choose the wrong magnetic order, or give one to a crystal that really has none."], "values": {"sites": {"Fe": {"Vzz_1e21_V_per_m2": 2.75, "asymmetry": 0.17}, "Sn": {"Vzz_1e21_V_per_m2": 5.04, "asymmetry": 0.79}, "Sb": {"Vzz_1e21_V_per_m2": -4.66, "asymmetry": 0.43, "Vzz_axis": "along c", "isotope": "121Sb", "quadrupole_coupling_size_MHz": 61.1, "highest_NQR_line_MHz": 17.7}, "O1": {"Vzz_1e21_V_per_m2": -9.85, "asymmetry": 0.68, "isotope": "17O", "quadrupole_coupling_size_MHz": 6.1, "highest_NQR_line_MHz": 1.7}, "O2": {"Vzz_1e21_V_per_m2": -10.2, "asymmetry": 0.75, "isotope": "17O", "quadrupole_coupling_size_MHz": 6.3, "highest_NQR_line_MHz": 1.74}, "O3": {"Vzz_1e21_V_per_m2": -10.6, "asymmetry": 0.5, "isotope": "17O", "quadrupole_coupling_size_MHz": 6.54, "highest_NQR_line_MHz": 1.88}}}, "structure": {"cell": {"a": 4.686, "c": 9.366}, "sites": [["Fe", "2a", 0, 0, 0], ["Sn", "2a", 0, 0, 0.3321], ["Sb", "2a", 0, 0, 0.666], ["O", "4c", 0.19, 0.19, 0.8298], ["O", "4c", 0.1994, 0.1994, 0.164], ["O", "4c", 0.195, 0.195, 0.5045]], "relaxed_in": "r²SCAN+U (U = 2.5 eV on Fe)", "starting_structure": "a guess, made by putting other elements into another crystal's structure, and relaxing or resizing it with learned potentials"}, "ground_state": {"method": "r²SCAN+U", "program": "dft", "energy_above_hull_meV_per_atom": 0, "magnetic_order": "antiferromagnetic"}, "notes_on_the_results": {"notes": ["By Löwdin's projections, Sb's p orbital along the axis of Vzz holds 0.58 electrons, and the two across it 0.58 each on average. These counts move charge from anions to cations, so they compare only between sites with like neighbours, and to about 0.03 electron. So small an imbalance says little about the gradient."]}, "run_times": {"this_property": ["r²SCAN+U single point with electric field gradients (36 atoms, 96 k-points, spin-polarised): 58 s on 16 vCPUs (AMD EPYC).", "r²SCAN+U single point (36 atoms, 96 k-points, spin-polarised): 66 s on 16 vCPUs (AMD EPYC).", "Together these used 33 vCPU-minutes."]}}